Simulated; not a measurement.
{"formula": "K2CaMnCl6", "space_group": "R-3", "property": "magnetic ground state among collinear orders", "method": {"name": "r²SCAN+U+rVV10 (U = 1.7 eV on Mn)", "program": "dft", "known_error": "On oxides and halides with a U in our tests, it told rightly whether a magnet has a net moment or is an antiferromagnet in 158 of 184, missed measured ordered moments by 0.3 μB on average, and gave an order to 10 of 11 that really have none. Its competing phases and elements may have used any of our builds. Put on one zero, their energies agreed within 0.13 meV per atom in nine of ten, but about one magnetic run in fifty ended in another state."}, "notes": ["The moments are spins alone, and a site's is that within a sphere whose radius is about 0.4 of its atom's shortest bond.", "In our tests on five chlorides and bromides, the gap in r²SCAN with a U was up to 1.5 eV too narrow."], "caution": "Some of these results are doubtful; see the notes after them.", "values": {"magnetic_order": "antiferromagnetic", "kind_of_order_is_decided_in_this_method": true, "net_moment_μB_per_formula_unit": 0.0, "site_moments_μB": {"Mn": [4.49, -4.49]}, "list_of_orders": [{"order": "the ground state's order (spins opposed in all of the Mn–Mn pairs at 7.14 Å)", "energy_meV_per_magnetic_atom": -0.6}, {"order": "spins opposed in 1/3 of the Mn–Mn pairs at 7.14 Å", "energy_meV_per_magnetic_atom": -0.4}, {"order": "spins opposed in 2/3 of the Mn–Mn pairs at 7.14 Å", "energy_meV_per_magnetic_atom": -0.3}, {"order": "parallel spins", "energy_meV_per_magnetic_atom": 0}]}, "structure": {"cell": {"a": 7.293, "c": 17.299}, "sites": [["K", "6c", 0, 0, 0.2584], ["Ca", "3a", 0, 0, 0], ["Mn", "3b", 0, 0, 0.5], ["Cl", "18f", 0.0141, 0.4321, 0.2489]], "relaxed_in": "r²SCAN+U+rVV10 (U = 1.7 eV on Mn)", "starting_structure": "a calculated one from the Alexandria database"}, "ground_state": {"method": "r²SCAN+U+rVV10", "program": "dft", "energy_above_hull_meV_per_atom": 23}, "notes_on_the_results": {"notes": ["By their coarse meshes of k-points, the list's energies can be several meV off.", "Spins are opposed in all of the Mn–Mn pairs at 7.14 Å and in none at 7.29 Å. The spins form alternating (001) layers, 5.8 Å apart. With its spins parallel, the net moment is 5.00 μB per formula unit, which counts the spin outside the spheres too. The spins lie 7.1 Å or more apart and hardly couple, so they would be paramagnetic at all but the lowest temperatures.", "This is the lowest state found from four collinear starts. The list's distances and energies, per Mn, are from rougher runs with fewer k-points, on the structure relaxed from parallel spins. With the full k-points, and relaxed only where that promised a gain, this state lies 0.6 meV per Mn below parallel spins. Relaxing this order promised next to no gain, so its structure is the one to which the parallel start relaxed."]}}